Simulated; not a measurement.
{"formula": "FrTlCl2", "space_group": "R-3m", "property": "refractive index and optical absorption", "method": {"name": "r²SCAN+rVV10 by independent particles, moved to HSE06's gap, without excitons, local fields, phonons or spin–orbit coupling", "program": "dft", "known_error": "In our tests on 54 crystals with direct gaps over 1.2 eV, it missed the refractive index measured below the gap by 3% on average, while Abbe numbers were about a quarter too high, and absorption near the edge was often only half the measured."}, "notes": ["If p, d or f levels of Tl form a band edge, spin–orbit coupling mixes them, which can shrink the spread between polarisations.", "The onsets share the error of HSE06's gap. In our tests on ten halides of Tl or Pb, HSE06 without spin–orbit coupling missed the measured gap by 0.3 eV on average, either way.", "In our tests on five halides of Tl or Pb, HSE06's gap with the coupling was 0.4 to 1.0 eV narrower than the measured one.", "Coordinates of k are in the reciprocal axes of the conventional cell.", "The remaining notes are on the crystal's structure and ground state.", "Nearly all the compounds of Fr from which the hull is built are copies of like elements' compounds, so a missing competing phase is likelier than usual.", "Without spin–orbit coupling, the gap in r²SCAN+rVV10 of a halide of Tl or Pb is typically about 10% too narrow.", "With spin–orbit coupling a gap in r²SCAN+rVV10 is usually too narrow, so it needn't be nearer the real one than the gap without."], "caution": "Some of these results are doubtful; see the notes after them.", "values": {"refractive_index_at_long_wavelengths": 1.81, "electronic_permittivity": 3.29, "refractive_index_at_589_nm": 1.86, "refractive_index_at_589_nm_by_polarisation": {"across c": 1.86, "along c": 1.84}, "birefringence_at_long_wavelengths": 0.017, "birefringence_at_589_nm": 0.018, "abbe_number": 27, "onset_of_direct_absorption_at_1_per_μm_eV": 4.64, "onset_above_band_gap_eV": 0.44, "onset_of_direct_absorption_at_10_per_μm_eV": 5.17, "direct_absorption_at_589_nm_per_μm": 0, "efficiency_of_an_ideal_solar_cell_0.5_μm_thick_by_direct_absorption_percent": 0.0}, "structure": {"cell": {"a": 4.744, "c": 23.143}, "sites": [["Fr", "3a", 0, 0, 0], ["Tl", "3b", 0, 0, 0.5], ["Cl", "6c", 0, 0, 0.2401]], "relaxed_in": "r²SCAN+rVV10", "starting_structure": "a guess, made by putting other elements into another crystal's structure, with its cell estimated from like compounds, by learned potentials and a fit to DFT's volumes"}, "ground_state": {"method": "r²SCAN+rVV10", "program": "dft", "energy_above_hull_meV_per_atom": 54, "magnetic_order": "none"}, "notes_on_the_results": {"notes": ["Every transition is moved up by 0.66 eV, which makes the least direct gap 4.52 eV, as in HSE06. The band gap in HSE06 is 4.20 eV, and without phonons nothing is absorbed between the two.", "The transition across r²SCAN+rVV10's least direct gap, at the zone-boundary point k = (0, 0, 1.5), is allowed: its Kane energy 2|p|²/m is 1.58 eV, as a mean over polarisations (0.00 across c and 4.7 along c).", "Some polarisation reaches 1 per μm at 4.54 eV, and at 4.98 eV all of them do, a spread of 0.44 eV. By axis, it is first reached at 4.98 eV across c and 4.54 eV along c.", "Up to 12 eV, the mean ε₂, smoothed by 0.1 eV, has 6 peaks, of which the lowest in energy and the most prominent are 4.6 at 6.2 eV, 6.4 at 7.1 eV, 3.7 at 8.1 eV and 3.3 at 11.0 eV.", "Spin–orbit coupling, which is left out, narrows the least direct gap by 0.19 eV, and may move the onsets by as much."]}, "run_times": {"this_property": ["HSE06 single point with band energies (4 atoms, 32 k-points, bands at 1 k-point): 8 s on 16 vCPUs (Intel Xeon).", "r²SCAN+rVV10 single point with independent-particle optics, 2 runs (4 atoms, 108 k-points): 15 s (1 k-point for the optics, 13 empty bands) and 74 s (26 empty bands, k·p interpolation between the k-points) on 4 vCPUs (Intel Xeon).", "Together these used 8.1 vCPU-minutes."]}}